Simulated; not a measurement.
{"formula": "CaNiP2O7", "space_group": "P2_1/c", "property": "effective masses", "method": {"name": "r²SCAN+U without spin–orbit coupling or phonons, as the bare bands' conductivity masses, averaged over each edge's carriers at 300 K", "program": "The DFT code and BoltzTraP2 26.3.1"}, "notes": ["A carrier's mass is the harmonic mean over directions.", "The distance to the next band is the least at one k-point, among the states within 0.1 eV of the edge.", "The moments are held in their order, which a real crystal may have lost at 300 K. Another order, even of nearly the same energy, can halve or double a heavy mass.", "Values are capped at 50 mₑ. A heavier mass is only rough, and the interpolation's noise can make it far too light.", "These masses can depend strongly on the U, and with the same U two codes differed by a quarter in one of our tests. Real carriers in such a crystal may hop as small polarons, which are left out.", "Coordinates of k are in the reciprocal axes of the conventional cell.", "The remaining notes are on the crystal's structure and ground state.", "In our tests on oxides of divalent Mn or Ni, the gap in r²SCAN with a U was mostly too narrow, by up to 1.8 eV.", "r²SCAN+U can choose the wrong magnetic order, or give one to a crystal that really has none."], "caution": "Some of these results are doubtful; see the notes after them.", "values": {"electron_mass_mₑ": "over 50", "electron_masses_by_direction_mₑ": {"at 8° from [101]": 37, "at 6° from [10−1]": "over 50", "along b": "over 50"}, "electron_density_of_states_mass_mₑ": 18, "effective_density_of_conduction_states_at_300_K_per_cm3": 1.9e+21, "conduction_bottom_at": "zone-boundary point k = (0.5, 0.5, −0.5)", "distance_to_the_next_conduction_band_of_its_spin_eV": 0.0, "hole_mass_mₑ": 5.4, "hole_masses_by_direction_mₑ": {"along c": 3.1, "along b": 4.8, "normal to the bc plane": 30}, "hole_density_of_states_mass_mₑ": 5.4, "effective_density_of_valence_states_at_300_K_per_cm3": 3.1e+20, "valence_top_at": "zone-boundary point k = (0.5, 0, 0)", "distance_to_the_next_valence_band_of_its_spin_eV": 0.05}, "structure": {"cell": {"a": 7.237, "b": 8.651, "c": 8.998, "beta": 116.51}, "sites": [["Ca", "4e", 0.2342, 0.0482, 0.3943], ["Ni", "4e", 0.2713, 0.07, 0.8823], ["P", "4e", 0.0264, 0.7524, 0.9642], ["P", "4e", 0.4579, 0.7279, 0.266], ["O", "4e", 0.0395, 0.1063, 0.643], ["O", "4e", 0.0601, 0.6063, 0.3806], ["O", "4e", 0.1107, 0.2232, 0.9506], ["O", "4e", 0.2446, 0.6915, 0.1057], ["O", "4e", 0.3874, 0.2373, 0.305], ["O", "4e", 0.4459, 0.6249, 0.852], ["O", "4e", 0.4866, 0.5841, 0.374]], "relaxed_in": "r²SCAN+U (U = 2.4 eV on Ni)", "starting_structure": "a calculated one from the Materials Project"}, "ground_state": {"method": "r²SCAN+U", "program": "dft", "energy_above_hull_meV_per_atom": 27, "magnetic_order": "antiferromagnetic", "kind_of_order_is_decided_in_this_method": false}, "notes_on_the_results": {"notes": ["Electrons, whose edge lies at the zone-boundary point k = (0.5, 0.5, −0.5): 36.7 mₑ at 8° from [101], 89 at 6° from [10−1] and 130 along b, with a harmonic mean of 65. Their density-of-states mass, with all bands and valleys, is 17.7 mₑ. At the edge's own wavevector, the next band of its spin lies 0.05 eV higher. Among the states within 0.1 eV of the edge, that vertical distance falls to zero.", "The remaining notes are on the crystal's structure and ground state.", "Another structure of this formula, a measured one (COD 1537178) in space group P-1, lies 22 meV per atom below the crystal.", "The magnetic order is undecided, since the lowest states are too close to rank with confidence."], "on_the_method": {"known_error": "We have no test on magnets or on bands as narrow as its electrons' and holes', whose masses depend strongly on the functional and the U, and whose real carriers often hop as small polarons."}}, "run_times": {"this_property": ["r²SCAN+U single point with band energies, 7 runs (44 atoms, 90 k-points, spin-polarised): from 88 s (bands at 146 k-points) to 7.2 min (bands at 160 k-points) on 16 vCPUs, summing to 28 min.", "BoltzTraP2, band interpolation and Boltzmann transport (44 atoms, 22 bands, 314 irreducible k-points): 8 s on 4 vCPUs (Intel Xeon).", "Together these used 7.6 vCPU-hours."]}}